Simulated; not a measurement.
{"formula": "C17H13NO3", "space_group": "P-1", "property": "Bader charges", "method": {"name": "r²SCAN+rVV10, with Bader's analysis of the density", "program": "our DFT code", "known_error": "In our tests on over 100 crystals, our DFT code's and VASP's mean charges of an element differed by 0.01 e in the median, and by about 0.3 e at most, in perchlorates, where our DFT code's match a calculation with all the electrons."}, "notes": ["Sites are numbered by element in the order of the structure's list, and are given only where an element's atoms differ by 0.05 e or more.", "A Bader charge is not an oxidation state: in a salt it's usually smaller, and in an alloy it also counts how the atoms share the space.", "Our own script averages the atoms' charges, and gives any maximum of the density on a bond between two like atoms of a non-metal or metalloid to those atoms.", "The remaining notes are on the crystal's structure and ground state.", "In a crystal of molecules, the gap in r²SCAN+rVV10 was typically 35 to 45% narrower than by G₀W₀ in our tests."], "caution": "The crystal's structure or ground state is in some doubt; see the notes after the results.", "structure": {"cell": {"a": 7.256, "b": 8.297, "c": 10.301, "alpha": 85.98, "beta": 85.55, "gamma": 87.19}, "sites": [["C", "2i", 0.0227, 0.3559, 0.4056], ["C", "2i", 0.0567, 0.8518, 0.4179], ["C", "2i", 0.115, 0.7403, 0.5154], ["C", "2i", 0.1845, 0.9445, 0.3431], ["C", "2i", 0.1841, 0.7232, 0.8382], ["C", "2i", 0.209, 0.576, 0.7514], ["C", "2i", 0.1901, 0.7646, 0.075], ["C", "2i", 0.2485, 0.439, 0.8492], ["C", "2i", 0.251, 0.5002, 0.9718], ["C", "2i", 0.2824, 0.2762, 0.8339], ["C", "2i", 0.2914, 0.4026, 0.0812], ["C", "2i", 0.3214, 0.1746, 0.9433], ["C", "2i", 0.3026, 0.7203, 0.5382], ["C", "2i", 0.3271, 0.2381, 0.0644], ["C", "2i", 0.3599, 0.5965, 0.6416], ["C", "2i", 0.371, 0.9247, 0.3657], ["C", "2i", 0.43, 0.8129, 0.4626], ["H", "2i", 0.0894, 0.1315, 0.5966], ["H", "2i", 0.1123, 0.7003, 0.1556], ["H", "2i", 0.1359, 0.0323, 0.2693], ["H", "2i", 0.1151, 0.8773, 0.048], ["H", "2i", 0.2769, 0.2276, 0.7395], ["H", "2i", 0.2923, 0.4504, 0.1763], ["H", "2i", 0.3456, 0.0462, 0.9331], ["H", "2i", 0.3596, 0.1583, 0.1482], ["H", "2i", 0.3258, 0.7901, 0.1057], ["H", "2i", 0.3859, 0.4789, 0.5995], ["H", "2i", 0.4727, 0.9979, 0.3092], ["H", "2i", 0.4249, 0.2015, 0.5184], ["H", "2i", 0.489, 0.627, 0.6799], ["O", "2i", 0.0324, 0.5525, 0.6999], ["O", "2i", 0.1477, 0.8631, 0.8012], ["O", "2i", 0.1831, 0.3633, 0.43], ["N", "2i", 0.209, 0.6668, 0.9636]], "relaxed_in": "r²SCAN+rVV10", "starting_structure": "a measured one from the Crystallography Open Database"}, "values": {"mean_charges_e": {"C": 0.24, "H": 0.07, "O": -1.19, "N": -1.33}, "charges_of_unlike_sites_e": {"C1": 1.58, "C2": -0.01, "C3": 0.0, "C4": -0.02, "C5": 1.52, "C6": 0.46, "C7": 0.32, "C8": -0.01, "C9": 0.34, "C10": -0.01, "C11": 0.0, "C12": -0.03, "C13": -0.01, "C14": -0.04, "C15": 0.01, "C16": -0.05, "C17": -0.03, "O1": -1.12, "O2": -1.23, "O3": -1.23}, "mean_basin_volumes_Å3": {"C": 9.4, "H": 6.4, "O": 17.0, "N": 11.4}}, "ground_state": {"method": "r²SCAN+rVV10", "program": "our DFT code", "energy_above_hull_meV_per_atom": 192, "magnetic_order": "none"}, "notes_on_the_results": {"notes": ["The remaining notes are on the crystal's structure and ground state.", "The crystal's relaxation moved far from the starting structure.", "Its volume ends 8% smaller and its cell's b ends 8% shorter than in the measured structure from which it began. The calculation leaves out thermal and zero-point expansion."]}, "run_times": {"this_property": ["Our DFT code, r²SCAN+rVV10 single point with Bader charges (68 atoms, 72 k-points): 19 s on 16 vCPUs (AMD EPYC)."]}}